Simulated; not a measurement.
{"formula": "La3HfBi5", "space_group": "P6_3/mcm", "property": "optical response and colour of a metal", "method": {"name": "r²SCAN+rVV10", "program": "dft", "known_error": "In our tests on 21 metals, its reflectance near 633 nm missed the measured one by 4 percentage points in the median, but by 19 to 28 in copper, TiN and AuAl₂, and in an earlier test by 38 in VN."}, "notes": ["The spectrum is that of independent particles, without local fields or spin–orbit coupling. The free electrons' damping isn't calculated, but taken as 0.1 eV. The transitions between bands are smeared by 0.1 eV, and their lifetimes, which would smooth peaks and dips, are left out.", "A reflectance is a flat surface's at normal incidence, and the colour is that of its mirror reflection in daylight. They and ε are means over polarisations. The film is free-standing and has that mean ε, and the sunlight is AM1.5G. The sphere is far smaller than the wavelength, and a value for a range is a mean over photon energy.", "r²SCAN+rVV10 misplaces the f levels of La, so the transitions from or to them are unreliable.", "The lowest plasmon is taken as the first energy at which ε₁ rises through zero with an ε₂ under 2, or under 5 if that zero is sharp. The strongest peak of energy loss can lie far higher. Over 8 eV ε₁ often grazes zero, so the plasmon can be many eV wide, and another zero could have counted. Its energy hasn't been tested against measurement."], "values": {"unscreened_plasma_energy_of_free_electrons_eV": 3.07, "least_unscreened_plasma_energy_over_polarisations_eV": 1.78, "polarisation_of_plasmon_and_onset": "along c", "lowest_plasmon_eV": 13.23, "interband_onset_eV": null, "reflectance_percent": {"450 nm": 50, "550 nm": 51, "633 nm": 50, "650 nm": 50}, "permittivity_at_633_nm": {"ε1": 8.9, "ε2": 21}, "interband_ε2": {"0.5 eV": 27, "0.75 eV": 27, "1 eV": 19, "1.25 eV": 16, "1.5 eV": 20, "2 eV": 21, "3 eV": 16, "5 eV": 9.8}, "colour_CIELAB": {"L*": 77, "a*": -1, "b*": 1, "C*": 1}, "sunlight_absorbed_by_an_opaque_piece_percent": 49, "daylight_through_a_10_nm_film_percent": 21, "width_of_hyperbolic_range_eV": 0.0, "absorption_of_a_small_sphere_in_water_um2_per_um3": {"400 to 700 nm": 12, "700 to 1350 nm": 4.7}, "mean_interband_ε2_from_800_to_2500_nm": 21}, "structure": {"cell": {"a": 9.812, "c": 6.507}, "sites": [["La", "6g", 0.3811, 0, 0.25], ["Hf", "2b", 0, 0, 0], ["Bi", "4d", "1/3", "2/3", 0], ["Bi", "6g", 0.7416, 0, 0.25]], "relaxed_in": "r²SCAN+rVV10", "starting_structure": "a measured one from the Crystallography Open Database"}, "ground_state": {"method": "r²SCAN+rVV10", "program": "dft", "energy_above_hull_meV_per_atom": 0, "magnetic_order": "none"}, "notes_on_the_results": {"notes": ["The free electrons' plasma energy is 3.07 eV (1.8 across c and 4.7 along c). The plasmon is given for light polarised along c, where the crystal conducts best. That polarisation's ε₁ first rises through zero at 1.37 eV, but with an ε₂ of 19 that is too damped to count as a plasmon. The lowest zero that is sharp, or has little loss, is the plasmon at 13.23 eV.", "Up to 8 eV, the mean ε₂ of the transitions between bands has a local peak of 21 at 2.1 eV. For light polarised along c, the ε₂ of the transitions between bands is already over 1 at 0.3 eV, the lowest energy that is looked at, so no onset is given. A clear window, in which it stays under 1 just above the plasmon, is looked for only where the plasmon lies under 5 eV.", "At 633 nm, depending on the polarisation, it reflects 49% across c and 52% along c, a contrast of 3 points.", "The absorption of a small sphere of it in water has no strong, clear peak between 0.5 and 5 eV, but rises to 56 μm² per μm³ by 5 eV. The sphere's plasmon needs ε₁ near −3.5 and a small ε₂.", "From 0.3 eV, the lowest energy that is looked at, to 1.36 eV, ε₁ is negative for one polarisation and positive for another, and that is the widest of several such stretches. But to count as hyperbolic it has to be larger in size than ε₂ in both, and no such range is 0.05 eV wide. Within that stretch it comes nearest at 0.88 eV, where ε is 14 + 15i across c and −17 + 32i along c."]}, "run_times": {"this_property": ["r²SCAN+rVV10 single point with independent-particle optics (18 atoms, 175 k-points, 228 empty bands): 2.3 h on 16 vCPUs (AMD EPYC)."]}}